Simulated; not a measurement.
{"material": "amorphous Al₄₈Y₃₇Hf₁₅ oxide", "family": "amorphous high-κ oxides", "design": {"base": "Al", "second": "Y", "second_percent": 37, "third": "Hf", "third_percent": 15, "fourth": null, "fourth_percent": 0, "nitrogen": 0}, "nominal_atomic_percent": {"Al": 18.64, "Hf": 5.83, "O": 61.17, "Y": 14.37}, "method": "One cell of this glass, which learned potentials quenched from the melt and DFT then relaxed. One cell's values scatter about the glass's. Springs kept the hot anions from pairing. So fast a quench leaves more disorder than a real glass has, and the composition may really crystallise or unmix. VASP then calculated the cells in r²SCAN+rVV10 at one k-point, without spin. A cell counts as relaxed if no force is over 0.15 eV/Å. A learned potential proposes how the ions follow a strain or a field, and directions in which it slides are pinned. That can leave one cell's modulus a fifth too high. The moduli are Voigt's averages, an upper bound. Neighbours are counted within 1.32 times the cation's usual distance to its three nearest anions, and their means are over the cations. The mean bond length averages each kind of bond's median. The formation energy is from the elements' crystals and molecules, whose runs had their own cutoff and k-meshes, with no correction. The electrons' responses are plain r²SCAN's. The spectrum is of independent electrons on a finer mesh, with the empty bands raised by HSE06's shift. Tauc's line is fitted where α is 30,000 to 200,000 per cm, and no gap is given where it ends well below the cells' lowest transitions. The index is at 633 nm, from ε∞ in a finite field, with that spectrum's dispersion.", "check_against_measurements": {"summary": "Against measurements on dense films and bulk glasses of oxides and oxynitrides, this method's mean error, and its root-mean-square error in a change, were: density 1% low and 5% (45 cases); Young's modulus 18% low and 21% (29 cases); index 1% high and 3% (34 cases); dielectric constant κ 3% low and 37% (76 cases); Tauc gap 13% low and 23% (31 cases, and 1 with no value). Over amorphous materials of all sorts, they were 1% high and 2% for 50 bond lengths, and 1% high and 13% for 53 coordination numbers. No formation energy or thermal conductivity was compared.", "properties": {"density": {"bar": "met", "least_change_taken_as_resolved": "12%"}, "Young's modulus": {"bar": "missed, with an error in a change of 21% (23% among films), against a bar of 11% and 64% for predicting no change", "least_change_taken_as_resolved": "26%"}, "refractive index": {"bar": "missed, with an error in a change of 4.1% among films, against a bar of 3.5% and 19% for predicting no change", "least_change_taken_as_resolved": "7%"}, "dielectric constant κ": {"bar": "missed, with an error in a change of 37% (45% among films), against a bar of 15% and 90% for predicting no change", "least_change_taken_as_resolved": "57%"}, "Tauc gap": {"bar": "missed, with an error in a change of 23%, against a bar of 9% and 39% for predicting no change", "least_change_taken_as_resolved": "26%"}, "mean bond length": {"bar": "missed, with an error in a change of 2.7% among films, against a bar of 2% and 22% for predicting no change", "least_change_taken_as_resolved": "4%"}, "mean coordination number": {"bar": "missed, with an error in a change of 13% (15% among films), against a bar of 10% and 69% for predicting no change", "least_change_taken_as_resolved": "17%"}}}, "atoms_in_the_cell": {"Al": 19, "Hf": 6, "O": 63, "Y": 15}, "density_g_per_cm3": 5.221, "youngs_modulus_gpa": 123.548, "mean_coordination": 5.575, "mean_bond_length_angstrom": 2.079, "formation_energy_ev_per_atom": -3.561, "bulk_modulus_gpa": 111.259, "shear_modulus_gpa": 46.979, "failures": [], "structure_from_the_learned_potential": {"cubic_cell_side_angstrom": 10.78, "positions_angstrom": {"Al": [[9.655, 6.079, 3.604], [5.425, 5.558, 8.874], [2.49, 10.275, 0.645], [3.496, 2.812, 8.903], [7.833, 1.302, 8.37], [2.89, 9.239, 3.544], [2.119, 4.24, 6.361], [5.874, 9.477, 4.025], [10.424, 5.433, 8.227], [0.819, 7.854, 8.844], [6.351, 9.588, 6.953], [7.184, 8.982, 9.609], [5.829, 3.534, 4.371], [7.817, 3.85, 6.377], [5.078, 0.625, 10.502], [9.904, 4.445, 0.647], [1.392, 0.166, 5.676], [8.134, 4.265, 9.247], [7.661, 6.096, 0.451]], "Hf": [[10.622, 2.998, 4.234], [1.4, 2.684, 0.905], [3.011, 10.017, 8.251], [9.675, 9.603, 7.215], [8.105, 8.832, 2.057], [10.176, 10.642, 10.17]], "O": [[0.272, 9.563, 5.748], [9.445, 1.42, 3.453], [5.857, 9.82, 10.446], [1.029, 0.515, 0.559], [0.608, 4.286, 7.289], [1.286, 2.04, 2.841], [6.559, 2.812, 2.871], [2.939, 6.62, 1.278], [5.949, 8.361, 2.504], [0.969, 6.2, 9.32], [7.484, 7.929, 0.238], [4.753, 4.824, 3.564], [8.071, 9.234, 6.187], [10.25, 7.528, 7.698], [0.479, 0.031, 8.351], [0.4, 8.773, 10.279], [6.651, 2.573, 5.74], [1.602, 4.017, 4.665], [4.29, 6.703, 9.552], [2.11, 9.175, 1.946], [6.48, 0.317, 7.996], [8.752, 9.655, 9.112], [3.272, 3.497, 1.599], [7.045, 5.635, 9.561], [6.232, 1.843, 0.198], [2.9, 7.872, 4.577], [0.648, 6.526, 3.358], [2.008, 3.041, 9.769], [4.579, 9.321, 7.391], [5.966, 10.617, 5.483], [10.089, 8.756, 2.436], [9.582, 6.585, 5.271], [9.265, 3.068, 5.75], [3.725, 0.722, 0.959], [9.71, 4.389, 3.111], [7.456, 10.181, 3.397], [8.965, 10.604, 1.047], [3.287, 3.19, 7.215], [7.508, 3.039, 8.125], [2.832, 0.368, 6.596], [8.244, 6.953, 2.916], [1.897, 10.638, 4.029], [9.465, 6.181, 0.715], [7.057, 4.945, 5.087], [7.987, 4.073, 0.43], [10.191, 2.679, 0.951], [9.137, 1.5, 9.541], [2.055, 8.358, 7.692], [4.384, 2.457, 4.667], [0.607, 1.681, 5.751], [6.049, 5.906, 1.262], [5.905, 7.952, 5.183], [4.571, 4.076, 9.604], [8.957, 0.783, 7.031], [3.201, 9.363, 10.164], [0.954, 4.72, 1.03], [4.347, 10.174, 3.452], [9.893, 4.306, 9.534], [5.59, 5.811, 7.18], [4.078, 1.131, 9.008], [8.679, 5.138, 7.529], [2.464, 5.94, 6.331], [6.77, 8.219, 8.102]], "Y": [[8.135, 1.95, 1.436], [4.819, 1.459, 6.55], [3.447, 1.433, 3.14], [2.606, 5.207, 3.064], [4.114, 7.3, 6.539], [0.862, 7.317, 5.53], [4.784, 7.899, 0.56], [0.604, 7.338, 1.287], [10.572, 2.27, 7.688], [2.669, 5.309, 10.314], [5.481, 3.769, 1.154], [0.089, 10.756, 2.65], [7.678, 6.863, 6.508], [7.95, 0.913, 5.017], [6.222, 6.408, 3.512]]}}, "structure_relaxed_by_dft": {"cubic_cell_side_angstrom": 10.767, "positions_angstrom": {"Al": [[9.642, 6.076, 3.594], [5.419, 5.525, 8.858], [2.485, 10.261, 0.644], [3.479, 2.797, 8.891], [7.834, 1.305, 8.36], [2.897, 9.231, 3.535], [2.115, 4.238, 6.347], [5.874, 9.474, 4.015], [10.406, 5.438, 8.227], [0.827, 7.839, 8.832], [6.335, 9.576, 6.937], [7.171, 8.973, 9.585], [5.819, 3.536, 4.378], [7.805, 3.857, 6.377], [5.072, 0.622, 10.485], [9.886, 4.434, 0.672], [1.392, 0.178, 5.656], [8.129, 4.258, 9.242], [7.648, 6.092, 0.452]], "Hf": [[10.603, 2.994, 4.23], [1.395, 2.672, 0.912], [2.975, 10.015, 8.236], [9.675, 9.596, 7.209], [8.085, 8.823, 2.041], [10.167, 10.627, 10.166]], "O": [[0.273, 9.563, 5.727], [9.433, 1.414, 3.457], [5.857, 9.811, 10.442], [1.027, 0.51, 0.565], [0.608, 4.302, 7.28], [1.284, 2.041, 2.845], [6.535, 2.8, 2.874], [2.945, 6.614, 1.274], [5.937, 8.361, 2.494], [0.968, 6.194, 9.329], [7.466, 7.918, 0.228], [4.739, 4.812, 3.557], [8.067, 9.227, 6.189], [10.239, 7.517, 7.694], [0.511, 0.023, 8.348], [0.407, 8.771, 10.257], [6.643, 2.579, 5.745], [1.581, 4.025, 4.658], [4.278, 6.677, 9.527], [2.106, 9.161, 1.944], [6.491, 0.311, 7.981], [8.754, 9.622, 9.102], [3.262, 3.511, 1.57], [7.032, 5.623, 9.553], [6.226, 1.837, 0.204], [2.909, 7.855, 4.559], [0.643, 6.52, 3.344], [1.981, 3.004, 9.745], [4.562, 9.338, 7.374], [5.963, 10.613, 5.47], [10.077, 8.734, 2.409], [9.581, 6.576, 5.266], [9.254, 3.078, 5.746], [3.714, 0.728, 0.948], [9.694, 4.386, 3.08], [7.457, 10.171, 3.394], [8.949, 10.587, 1.051], [3.264, 3.181, 7.209], [7.499, 3.034, 8.124], [2.822, 0.382, 6.586], [8.225, 6.95, 2.921], [1.909, 10.631, 4.02], [9.446, 6.176, 0.721], [7.056, 4.944, 5.07], [7.973, 4.072, 0.44], [10.173, 2.662, 0.957], [9.141, 1.494, 9.53], [2.05, 8.335, 7.665], [4.373, 2.463, 4.682], [0.601, 1.691, 5.747], [6.039, 5.902, 1.265], [5.905, 7.962, 5.182], [4.562, 4.051, 9.589], [8.97, 0.784, 7.034], [3.195, 9.353, 10.145], [0.95, 4.71, 1.033], [4.351, 10.174, 3.44], [9.883, 4.305, 9.535], [5.589, 5.774, 7.162], [4.071, 1.122, 8.997], [8.667, 5.133, 7.528], [2.485, 5.929, 6.31], [6.739, 8.204, 8.087]], "Y": [[8.123, 1.937, 1.457], [4.817, 1.45, 6.554], [3.463, 1.441, 3.139], [2.593, 5.215, 3.063], [4.122, 7.291, 6.559], [0.878, 7.309, 5.524], [4.772, 7.884, 0.55], [0.608, 7.32, 1.265], [10.584, 2.283, 7.706], [2.67, 5.285, 10.315], [5.481, 3.761, 1.151], [0.086, 10.725, 2.662], [7.675, 6.86, 6.488], [7.944, 0.915, 5.024], [6.193, 6.408, 3.504]]}}, "run_times": ["melt and quench on the learned potential PET-MAD-S 1.6 (with VASP's single points, to correct its pressure), 6 runs (98 to 103 atoms): 5,166 to 5,894 s each on 4 vCPUs (AMD EPYC).", "r²SCAN+rVV10 relaxation in VASP, 6 runs (98 to 103 atoms): 209 to 629 s each on 16 vCPUs (AMD EPYC, Intel Xeon).", "r²SCAN response to a field in VASP, 4 runs (98 to 103 atoms): 792 to 2,209 s each on 16 vCPUs (AMD EPYC, Intel Xeon).", "r²SCAN+rVV10 force constants in VASP, 4 runs (98 to 103 atoms): 320 to 910 s each on 16 vCPUs (AMD EPYC, Intel Xeon).", "r²SCAN+rVV10 elastic constants in VASP, 6 runs (98 to 103 atoms): 782 to 2,057 s each on 16 vCPUs (AMD EPYC, Intel Xeon).", "HSE06 levels in VASP, 4 runs (98 to 103 atoms): 120 to 396 s each on 16 vCPUs (AMD EPYC, Intel Xeon).", "r²SCAN optical spectrum in VASP, 4 runs (98 to 103 atoms): 516 to 937 s each on 16 vCPUs (AMD EPYC, Intel Xeon)."]}